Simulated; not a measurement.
{"formula": "Pd4AuSn", "space_group": "C2/m", "property": "Mössbauer parameters", "of": {"nucleus": "197Au"}, "method": {"name": "r²SCAN", "program": "dft", "known_error": "Those of linear gold(I) were 11 to 38% too small, and those of square-planar gold(III) up to 1.9 mm/s off, most of all where the measured one is near zero."}, "notes": ["Spin–orbit coupling is left out, which can move the gradients at and beside Au and Sn. In our tests it moved some heavy elements' by next to nothing, and Bi's in Bi₂Se₃ by over half."], "values": {"sites": {"Au": {"isomer_shift_mm_per_s": null, "quadrupole_splitting_mm_per_s": 1.38, "Vzz_1e21_V_per_m2": 12.6, "asymmetry": 0.43, "Vzz_axis": "along c (towards a neighbouring Sn)"}}}, "structure": {"cell": {"a": 8.88, "b": 3.937, "c": 5.812, "beta": 108.26}, "sites": [["Pd", "4i", 0.3338, 0, 0.1699], ["Pd", "4i", 0.3358, 0, 0.6655], ["Au", "2a", 0, 0, 0], ["Sn", "2c", 0, 0, 0.5]], "relaxed_in": "r²SCAN", "starting_structure": "a calculated one from the Alexandria database"}, "ground_state": {"method": "r²SCAN", "program": "dft", "energy_above_hull_meV_per_atom": 42, "magnetic_order": "none"}, "notes_on_the_results": {"notes": ["The parameters are for atoms at rest. Velocities are for the γ ray of 77.3 keV. The splitting has the sign of eQVzz, for the ground level's tabulated quadrupole moment Q of +547 mb (Stone, IAEA, INDC(NDS)-0833, 2021).", "At Au the isomer shift comes out as +1.15 mm/s.", "By Löwdin's projections in the DFT code, Au's d orbitals hold 9.69 electrons, and dxy + dx²−y² − (dxz + dyz)/2 − dz² is +0.04, with z along the axis of Vzz. These counts move charge from anions to cations, so they compare only between sites with like neighbours, and to about 0.03 electron. A positive imbalance makes Vzz more positive, but uneven p orbitals, which aren't counted, often outweigh it.", "The isomer shift is against a source in Pt, from the density at the nucleus by a straight line that is fitted to the measured shifts of 12 sites. It misses those by nearly a fifth of their range, so the shift isn't given as a value."]}, "run_times": {"this_property": ["r²SCAN single point with electric field gradients (6 atoms, 4,500 k-points): 76 s on 16 vCPUs (Intel Xeon).", "r²SCAN single point with electric field gradients on a coarser k-mesh as a check (6 atoms, 1,920 k-points): 1.7 min on 4 vCPUs (Intel Xeon).", "r²SCAN single point (6 atoms, 972 k-points): 37 s on 4 vCPUs (AMD EPYC).", "Together these used 29 vCPU-minutes."]}}